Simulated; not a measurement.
{"formula": "Mn2CoInC", "space_group": "P4/mmm", "property": "magnetocrystalline anisotropy and orbital moments", "method": {"name": "r²SCAN with spin–orbit coupling, in the projected form, by second variation, summed by tetrahedra, without the spins' canting", "program": "dft", "known_error": "On 20 ferromagnetic metals in our tests, given their measured structures and orders, it had the measured easy direction for 16 and the anisotropy constant within a factor of two for 10, but another order can reverse its sign. r²SCAN has no unique form for spins that can tilt. On 60 random magnets with small cells, in the DFT code but with smearing, older PAW data and coarser k-meshes, the spin–orbit part in its multicollinear form, which we trust less, differed from the projected form's by a median of 21%, and had the other sign for 6."}, "notes": ["The anisotropy is for 0 K, and includes the dipolar energy. We haven't tested the orbital moments against measurements.", "The remaining notes are on the crystal's structure and ground state.", "r²SCAN puts the magnetic metals Cr, Fe and Co too low in energy beside many of their compounds, so one that has been made can seem unstable, most of all where that element is among its competing phases.", "r²SCAN can give a metal moments that are too large, or that the real one lacks, and can choose the wrong order.", "r²SCAN's large moments on Mn made several metals' volumes over 5% too large in our tests."], "values": {"anisotropy_constant_MJ_per_m3": -0.51, "anisotropy_energy_meV_per_magnetic_atom": -0.068, "easy_plane_at_right_angles_to": "c", "direction_is_clear_of_the_k_point_error": true, "field_that_turns_it_out_of_the_plane_T": 0.91, "spin_magnetisation_T": 1.41, "orbital_moments_μB": {"spins along c": {"Mn": 0.012, "Co": 0.078, "In": -0.004, "C": -0.002}, "spins along a": {"Mn": 0.015, "Co": 0.05, "In": -0.004, "C": -0.001}}}, "structure": {"cell": {"a": 4.053, "c": 3.882}, "sites": [["Mn", "2e", 0, 0.5, 0.5], ["Co", "1a", 0, 0, 0], ["In", "1c", 0.5, 0.5, 0], ["C", "1b", 0, 0, 0.5]], "relaxed_in": "r²SCAN", "starting_structure": "a calculated one from the Alexandria database"}, "ground_state": {"method": "r²SCAN", "program": "dft", "energy_above_hull_meV_per_atom": 109, "magnetic_order": "ferromagnetic"}, "notes_on_the_results": {"notes": ["Spin–orbit coupling is added to the collinear state by second variation. In r²SCAN the spin moments within atomic spheres are Mn 3.05, Co 1.25, In −0.14, C −0.17 μB. The magnetic atoms are taken to be those of Mn and Co.", "The spins lie in the plane at right angles to c. Along c they cost 0.068 meV per magnetic atom more, so K = −0.51 MJ/m³, to within about 0.02 from the k-points and how they are summed.", "In meV per magnetic atom, the energy along a less that along c is made of −0.041 from spin–orbit coupling in second variation with smearing, −0.004 from removing the smearing and −0.023 from the dipolar fields between the atoms (without a sample's shape). Half the change in each element's spin–orbit energy is Mn +0.040, Co −0.076, In −0.004, C −0.001. That splits what two elements cause together equally between them, and would add up to the first part if second order were exact.", "Orbital moments are means over a site's atoms, projected on orthogonalised (Löwdin) atomic orbitals, in second variation, and positive where parallel to the atom's spin.", "As a magnet it has no easy axis, and so no magnetic hardness.", "The dipolar part is summed over the spin density of the run without spin–orbit coupling. It leaves out each atom's field on itself, taking an atom to be all the points that lie nearest to it. With touching spheres as the atoms, it would be −0.018 meV per magnetic atom, in place of −0.023.", "In its projected form, r²SCAN sees the spin density only along the direction that is being tested, so a tilt of the spins away from that direction has no exchange field. Symmetry lets the spins cant when they lie along some of these directions. The projected form leaves out the energy of that canting, which can exceed the whole anisotropy, and reverse its sign.", "The finest k-mesh has 5,488 points. The directions' energies are summed on it by tetrahedra, which have no smearing but converge more slowly with the k-mesh. The density, the spin and orbital moments and the elements' shares have a Gaussian smearing of 0.1 eV. The PAW data and the cutoff, of 561 eV, are the defaults of the DFT code."]}, "run_times": {"this_property": ["r²SCAN single point (5 atoms, 686 k-points, spin-polarised): 25 s on 4 vCPUs (Intel Xeon).", "NumPy and SciPy, dipolar sum over the spin density: 4 s on 4 vCPUs (Intel Xeon).", "r²SCAN single point with force-theorem magnetic anisotropy, continued from the converged state (5 atoms, 686 k-points, 5,488-point k-mesh for the non-self-consistent bands, spin-polarised): 2.5 min on 4 vCPUs (Intel Xeon).", "Together these used 12 vCPU-minutes."]}}